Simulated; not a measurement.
{"formula": "Y5PdGa2", "space_group": "Pbam", "property": "optical response and colour of a metal", "method": {"name": "r²SCAN", "program": "dft", "known_error": "In our tests on 21 metals, its reflectance near 633 nm missed the measured one by 4 percentage points in the median, but by 19 to 28 in copper, TiN and AuAl₂, and in an earlier test by 38 in VN."}, "notes": ["The spectrum is that of independent particles, without local fields or spin–orbit coupling. The free electrons' damping isn't calculated, but taken as 0.1 eV. The transitions between bands are smeared by 0.1 eV, and their lifetimes, which would smooth peaks and dips, are left out.", "A reflectance is a flat surface's at normal incidence, and the colour is that of its mirror reflection in daylight. They and ε are means over polarisations. The film is free-standing and has that mean ε, and the sunlight is AM1.5G. The sphere is far smaller than the wavelength, and a value for a range is a mean over photon energy.", "The lowest plasmon is taken as the first energy at which ε₁ rises through zero with an ε₂ under 2, or under 5 if that zero is sharp. The strongest peak of energy loss can lie far higher. Over 8 eV ε₁ often grazes zero, so the plasmon can be many eV wide, and another zero could have counted. Its energy hasn't been tested against measurement."], "structure": {"cell": {"a": 7.281, "b": 12.303, "c": 4.584}, "sites": [["Y", "2a", 0, 0, 0], ["Y", "4g", 0.1514, 0.2854, 0], ["Y", "4h", 0.1845, 0.5847, 0.5], ["Pd", "2c", 0, 0.5, 0], ["Ga", "4h", 0.0765, 0.8345, 0.5]], "relaxed_in": "r²SCAN", "starting_structure": "a guess, made by putting other elements into a known structure and scaling its cell"}, "values": {"unscreened_plasma_energy_of_free_electrons_eV": 1.92, "least_unscreened_plasma_energy_over_polarisations_eV": 1.33, "polarisation_of_plasmon_and_onset": "along a", "lowest_plasmon_eV": 12.8, "interband_onset_eV": null, "reflectance_percent": {"450 nm": 44, "550 nm": 51, "633 nm": 57, "650 nm": 57}, "permittivity_at_633_nm": {"ε1": -5.2, "ε2": 17}, "interband_ε2": {"0.5 eV": 61, "0.75 eV": 42, "1 eV": 35, "1.25 eV": 27, "1.5 eV": 21, "2 eV": 15, "3 eV": 8.4, "5 eV": 6.9}, "plasmonic_quality_−ε1/ε2_at_633_nm": 0.31, "colour_CIELAB": {"L*": 77, "a*": 2, "b*": 7, "C*": 7}, "sunlight_absorbed_by_an_opaque_piece_percent": 45, "daylight_through_a_10_nm_film_percent": 33, "width_of_hyperbolic_range_eV": 0.0, "absorption_of_a_small_sphere_in_water_um2_per_um3": {"400 to 700 nm": 23, "700 to 1350 nm": 5.9}, "mean_interband_ε2_from_800_to_2500_nm": 35}, "ground_state": {"method": "r²SCAN", "program": "dft", "energy_above_hull_meV_per_atom": 50, "magnetic_order": "none"}, "notes_on_the_results": {"notes": ["The free electrons' plasma energy is 1.92 eV (2.3 along a, 1.3 along b and 2.0 along c). The plasmon is given for light polarised along a, where the crystal conducts best. That polarisation's ε₁ first rises through zero at 1.49 eV, but with an ε₂ of 20 that is too damped to count as a plasmon. The lowest zero that is sharp, or has little loss, is the plasmon at 12.80 eV.", "Up to 8 eV, the mean ε₂ of the transitions between bands has a local peak of 9.3 at 4.1 eV. For light polarised along a, the ε₂ of the transitions between bands is already over 1 at 0.3 eV, the lowest energy that is looked at, so no onset is given. A clear window, in which it stays under 1 just above the plasmon, is looked for only where the plasmon lies under 5 eV.", "At 633 nm, by axis, ε is −8.3 + 21i along a, −5.5 + 15i along b and −1.8 + 14i along c. Depending on the polarisation, it reflects 63% along a, 58% along b and 50% along c, a contrast of 13 points.", "The absorption of a small sphere of it in water has no strong, clear peak between 0.5 and 5 eV, but rises to 68 μm² per μm³ by 5 eV. The sphere's plasmon needs ε₁ near −3.5 and a small ε₂.", "From 2.59 eV to 3.66 eV, ε₁ is negative for one polarisation and positive for another, and that is the widest of several such stretches. But to count as hyperbolic it has to be larger in size than ε₂ in both, and no such range is 0.05 eV wide. Within that stretch it comes nearest at 3.31 eV, where ε is −2.8 + 6.8i along a, 2.2 + 6.4i along b and 3.1 + 7.6i along c."]}, "run_times": {"this_property": ["r²SCAN single point with independent-particle optics (16 atoms, 144 k-points, 72-point k-mesh for the optics, 274 bands, k·p interpolation between the k-points): 7.8 min on 4 vCPUs (Intel Xeon)."]}}